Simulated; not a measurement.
{"formula": "HfPdGa", "space_group": "P-62c", "property": "Raman spectrum", "method": {"name": "harmonic modes at Γ, from force constants by perturbation theory in r²SCAN", "program": "The DFT code, with our own scripts for the modes and their symmetries", "known_error": "In our tests on 8 metals, half of 23 measured Raman lines were met within 2.1%, but three were 13 to 15% off."}, "notes": ["The lines' areas aren't calculated.", "The k-points can move a metal's low modes far: in our tests a denser mesh raised one by half in one metal, and made a large imaginary one real in another.", "The values leave out spin–orbit coupling."], "caution": "Some of these results are doubtful; see the notes after them.", "values": {"lines_allowed_by_symmetry": 21, "strongest_line_cm-1": null, "strongest_line_percent_of_area": null, "strongest_line_efficiency_1e-9_per_cm_per_sr": null, "total_efficiency_1e-9_per_cm_per_sr": null, "lines": [{"frequency_cm-1": 76, "symmetry": "A1′", "kinetic_energy_and_motion": "Hf 74%, Pd 26%"}, {"frequency_cm-1": 85, "symmetry": "E′", "kinetic_energy_and_motion": "Hf 73%, Pd 19%"}, {"frequency_cm-1": 88, "symmetry": "E′", "kinetic_energy_and_motion": "Hf 80%, Ga 18%"}, {"frequency_cm-1": 90, "symmetry": "E″", "kinetic_energy_and_motion": "Hf 95%"}, {"frequency_cm-1": 99, "symmetry": "A1′", "kinetic_energy_and_motion": "Hf 82%"}, {"frequency_cm-1": 106, "symmetry": "E″", "kinetic_energy_and_motion": "Hf 90%"}, {"frequency_cm-1": 106, "symmetry": "E′", "kinetic_energy_and_motion": "Pd 49%, Ga 27%, Hf 25%"}, {"frequency_cm-1": 113, "symmetry": "E′", "kinetic_energy_and_motion": "Hf 66%, Ga 17%, Pd 16%"}, {"frequency_cm-1": 120, "symmetry": "E″", "kinetic_energy_and_motion": "Pd 50%, Ga 47%"}, {"frequency_cm-1": 120, "symmetry": "E′", "kinetic_energy_and_motion": "Pd 44%, Hf 33%, Ga 23%"}, {"frequency_cm-1": 142, "symmetry": "E′", "kinetic_energy_and_motion": "Hf 47%, Pd 40%"}, {"frequency_cm-1": 147, "symmetry": "E″", "kinetic_energy_and_motion": "Pd 77%, Ga 22%"}, {"frequency_cm-1": 151, "symmetry": "E″", "kinetic_energy_and_motion": "Ga 88%"}, {"frequency_cm-1": 163, "symmetry": "A1′", "kinetic_energy_and_motion": "Pd 66%, Hf 34%"}, {"frequency_cm-1": 164, "symmetry": "E′", "kinetic_energy_and_motion": "Pd 82%"}, {"frequency_cm-1": 191, "symmetry": "E″", "kinetic_energy_and_motion": "Ga 70%, Pd 30%"}, {"frequency_cm-1": 194, "symmetry": "E′", "kinetic_energy_and_motion": "Ga 51%, Pd 48%"}, {"frequency_cm-1": 200, "symmetry": "A1′", "kinetic_energy_and_motion": "Ga 89%"}, {"frequency_cm-1": 203, "symmetry": "E′", "kinetic_energy_and_motion": "Ga 56%, Pd 34%"}, {"frequency_cm-1": 206, "symmetry": "E″", "kinetic_energy_and_motion": "Ga 62%, Pd 28%"}, {"frequency_cm-1": 212, "symmetry": "E′", "kinetic_energy_and_motion": "Ga 63%, Pd 36%"}], "optical_modes_by_where_symmetry_allows_them": {"Raman": "4A1′ + 7E″", "infrared": "4A2″", "Raman and infrared": "10E′", "neither Raman nor infrared": "4A1″ + 5A2′"}}, "structure": {"cell": {"a": 7.152, "c": 6.922}, "sites": [["Hf", "6h", 0.0216, 0.409, 0.25], ["Pd", "2b", 0, 0, 0.25], ["Pd", "4f", "1/3", "2/3", 0.5318], ["Ga", "6g", 0.7314, 0, 0]], "relaxed_in": "r²SCAN", "starting_structure": "a measured one from the Crystallography Open Database"}, "ground_state": {"method": "r²SCAN", "program": "dft", "energy_above_hull_meV_per_atom": 5, "magnetic_order": "none"}, "notes_on_the_results": {"notes": ["In r²SCAN the crystal has no gap, so any laser would be in resonance.", "A separate calculation of its harmonic spectrum, by frozen waves, found no imaginary mode at its own wavevectors.", "The remaining notes are on the crystal's structure and ground state.", "The crystal lies 5 meV per atom above another structure of this formula, one built by analogy with a form of HfPdGe, in space group P2_1/m."]}, "run_times": {"this_property": ["r²SCAN DFPT Γ-point phonons with their ground state (18 atoms, 7×7×7 k-mesh): 1.7 h on 16 vCPUs (AMD EPYC)."]}}